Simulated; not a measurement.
{"formula": "HfZrTiPd4As4", "space_group": "Pm", "property": "orbital make-up of the electronic states", "method": {"name": "r²SCAN, with Löwdin's projections of the states", "program": "our DFT code", "known_error": "In our tests on 61 crystals, our DFT code and VASP agreed within 0.05 eV on a centre and 1 point on a share nine times in ten, but another choice of orbitals often changes a share by 10 to 60% of itself, and typically moves a centre by 0.1 eV, or by 0.3 for an early metal's d and 0.7 for a metal's p."}, "notes": ["Our DFT code projects the states on free atoms' orbitals, made orthogonal by Löwdin's method, and our own script averages over energy, so counts and shares are approximate.", "A shell's centre is the mean energy of the middle 80% of its filled states, over all its element's atoms, and its marks are the means around their 10% and 90% points. Its count includes its share of the bonds, so a formally empty shell has one too.", "Energies are from the Fermi level, and states are counted down to −12 eV, or −17 for Hf 5d, Zr 4d, Ti 3d, As 4s and As 4p. A shell may have gaps between its marks, so its centre is a mean and needn't be a level. Weight in a distant band can pull a mark far out, and the centre too.", "Densities of states are of both spins, and are converged to about 5%, except beside narrow peaks and in dips. Those at the Fermi level are averaged over about 0.1 eV, so beside a steep edge they take in its tail.", "The rest of the states lies in shells that aren't named, such as most elements' outer s, or in no orbital, as between the atoms. Most metals' empty p shells aren't projected on, so their neighbours' counts and shares take in part of that weight.", "These states are calculated without spin–orbit coupling, which would split Hf 5d."], "structure": {"cell": {"a": 6.593, "b": 3.866, "c": 7.635, "beta": 90.94}, "sites": [["Hf", "1a", 0, 0, 0], ["Zr", "1a", 0.4982, 0, 0.1358], ["Ti", "1b", 0.5777, 0.5, 0.5112], ["Pd", "1a", 0.4122, 0, 0.7582], ["Pd", "1a", 0.8998, 0, 0.3844], ["Pd", "1b", 0.1883, 0.5, 0.2622], ["Pd", "1b", 0.6817, 0.5, 0.8817], ["As", "1a", 0.3055, 0, 0.45], ["As", "1a", 0.8101, 0, 0.6927], ["As", "1b", 0.2712, 0.5, 0.9355], ["As", "1b", 0.7854, 0.5, 0.2025]], "relaxed_in": "r²SCAN", "starting_structure": "a calculated one from the Open Quantum Materials Database"}, "values": {"filled_shells": {"Hf 5d": {"electrons_per_atom": 3.0, "centre_eV": -3.15, "lower_mark_eV": null, "upper_mark_eV": -0.7}, "Zr 4d": {"electrons_per_atom": 3.1, "centre_eV": -3.02, "lower_mark_eV": -7.7, "upper_mark_eV": -0.7}, "Ti 3d": {"electrons_per_atom": 2.8, "centre_eV": -2.2, "lower_mark_eV": -5.7, "upper_mark_eV": -0.6}, "Pd 4d": {"electrons_per_atom": 9.2, "centre_eV": -3.73, "lower_mark_eV": -5.6, "upper_mark_eV": -1.7}, "As 4s": {"electrons_per_atom": 1.6, "centre_eV": -12.04, "lower_mark_eV": -12.9, "upper_mark_eV": -7.2}, "As 4p": {"electrons_per_atom": 3.7, "centre_eV": -4.12, "lower_mark_eV": -6.4, "upper_mark_eV": -1.1}}, "states_at_the_fermi_level_per_eV_per_atom": 0.13, "mean_states_per_eV_per_atom_in_ranges_from_the_fermi_level": {"−1.5 to 0 eV": 0.5, "−0.3 to 0 eV": 0.14, "0 to 0.3 eV": 0.29, "0 to 1.5 eV": 0.63}, "shares_at_the_fermi_level_percent": {"Ti 3d": 23, "Pd 4d": 20, "Zr 4d": 18, "As 4p": 17, "Hf 5d": 15, "As 4s": 1, "the rest": 5}, "states_at_the_fermi_level_per_eV_per_atom_of_its_element": {"Hf 5d": 0.21, "Zr 4d": 0.25, "Ti 3d": 0.33, "Pd 4d": 0.07, "As 4s": 0.004, "As 4p": 0.059}}, "ground_state": {"method": "r²SCAN", "program": "our DFT code", "energy_above_hull_meV_per_atom": 29, "magnetic_order": "none"}, "notes_on_the_results": {"notes": ["Part of Hf 5d lies far down, among the s bands, which pull its lower mark down to −8.5 eV, so that isn't given as a value.", "Within 1.5 eV of the Fermi level the density of states, per eV and atom and averaged over about 0.1 eV, is highest (0.84) at −0.85 eV. Within 1.5 eV of the Fermi level it is lowest (0.12) at −0.05 eV."]}, "run_times": {"this_property": ["Our DFT code, r²SCAN single point with density of states (11 atoms, 270 k-points, 1,530-point k-mesh for the density of states): 3.2 min on 16 vCPUs (Intel Xeon)."]}}